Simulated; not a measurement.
{"formula": "Ta4AlC2", "space_group": "Cmcm", "property": "core-level binding energy in X-ray photoemission", "of": {"line": "C 1s"}, "method": {"name": "HSE06 without the valence electrons' spin–orbit coupling, with a core electron lifted to the Fermi level on one atom in a supercell of 70 atoms, and the valence electrons relaxed (ΔSCF)", "program": "dft", "known_error": "In our tests without moments, this calculation in HSE06 missed 25 measured lines of B to Ti by 0.45 eV on average, mostly on the low side."}, "notes": ["The energies are the calculation's own, with no measured line to set their scale. In the supercell, the DFT code's search for a lower state of the electrons was off. Satellites, vibrations and surfaces are left out."], "values": {"binding_energy_from_the_fermi_level_eV": 282.71, "counted_from": "the Fermi level"}, "structure": {"cell": {"a": 3.259, "b": 10.555, "c": 11.223}, "sites": [["Ta", "4a", 0, 0, 0], ["Ta", "4c", 0, 0.4132, 0.25], ["Ta", "8f", 0, 0.2643, 0.608], ["Al", "4c", 0, 0.1055, 0.25], ["C", "8f", 0, 0.3636, 0.0608]], "relaxed_in": "r²SCAN", "starting_structure": "a calculated one from the Alexandria database"}, "ground_state": {"method": "r²SCAN", "program": "dft", "energy_above_hull_meV_per_atom": 113, "magnetic_order": "none"}, "notes_on_the_results": {"notes": ["The same calculation in plain r²SCAN gives 282.96 eV. Part of that difference is the core's own, and alike in all of the element's crystals."]}, "run_times": {"this_property": ["HSE06 single point (14 atoms, 180 k-points): 24 s on 16 vCPUs (AMD EPYC).", "HSE06 ΔSCF core-level binding energy from a ground state and a spin-polarised core-hole run (70 atoms, 36 k-points): 2.1 h on 32 vCPUs (Intel Xeon).", "r²SCAN single point (14 atoms, 180 k-points): 31 s on 4 vCPUs (Intel Xeon).", "r²SCAN ΔSCF core-level binding energy from a ground state and a spin-polarised core-hole run (70 atoms, 36 k-points): 3.4 min on 16 vCPUs (AMD EPYC).", "Together these used 67 vCPU-hours."]}}